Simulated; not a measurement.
{"property": "how strain changes a hop's barrier", "host": "SiGe ordered as zinc blende", "formula": "SiGe", "defect": "an interstitial Co", "symbol": "Co_i", "method": "Plane-wave PAW DFT, in a supercell of 256 sites with one k-point away from Γ, Gaussian smearing of 0.01 eV and no symmetry, at 0 K and without vibrations, dispersion or spin–orbit coupling. The starts are the lowest form and the highest saddle of the lowest path for long-range travel that a search with elastic bands had found in r²SCAN, without strain and with an older build. r²SCAN relaxed the atoms to 0.005 eV/Å without strain, and to 0.01 at each strain of the series. The saddle, to twice those forces, came from a minimum-mode search that tested its curvature and order once but not its ends, and was mostly followed by relaxations across that mode and our own Newton steps along it. HSE06 and PBEsol each moved the atoms again, without strain. Each method has its own lattice and elastic constants, and its cutoff's middle is 570 eV in r²SCAN, 390 eV in HSE06 and 390 eV in PBEsol. Each relaxed cell was searched for lower electronic states, with an open shell's net spin held. A strained one starts from the unstrained structure and magnetic order, so another form may come lower under strain. Dipoles come from the stress less the perfect supercell's, averaged over the defect's own symmetry. Charged formation energies have Kumagai and Oba's correction, with r²SCAN's static permittivity and its slope in the strain. Their dipoles take the band edge's own slope, in place of the program's estimated offset. A barrier is a plain difference of energies.", "known_error": "This kind missed its check against measurements. The main methods missed five measured migration volumes, all small, by 93% of their mean size on average. Only one was in a host with a gap, germanium, where r²SCAN has the right sign but over twice the size. No saddle's anisotropy was checked. A migration volume can depend on the supercell's size, mostly in oxides and Ge. In r²SCAN a larger supercell changed 13 of 77 migration volumes by over 10% and 0.5 Å³, with a median of 19% among those. Ten of them were among the 32 in oxides, and two among the five in Ge.", "definitions": "Strain and stress are positive in tension. The conventional cell's a lies along x and its b in the plane of x and y, and tensors are listed as xx, yy, zz, yz, xz and xy. The elastic dipole is minus the formation energy's slope in the strain, with the atoms' chemical potentials fixed. The relaxation volume is that energy's slope in the pressure, where 1 Å³ is 6.24 meV/GPa. It's the crystal's change of volume at a fixed number of sites. An atom's listed neighbours are only its nearest, and may leave out bonds that are over about a tenth longer. A charged defect's values depend on where its electrons go, and have the Fermi level tied to the valence band's top unless they name the conduction band. Where a strain splits either edge, dipoles and slopes take its mean. The barrier is the saddle's energy over the lowest form's, which needn't lie beside it, and leaves out the defect's formation. The migration dipole is the saddle's less the mean over the lowest form's orientations, and a positive migration volume means that pressure raises the barrier. Under biaxial strain the crystal is a film on the named plane with a free face, and under uniaxial stress a bar along the named direction with free sides, both by linear elasticity. Slopes are for the printed orientation under each equivalent plane or direction. The series takes at each sign the one that lowers the energy most, as if the defect could turn, and does so for the form and the saddle separately, so it gives the easiest copy of this hop, which needn't be enough for long-range travel. The barrier's slopes hold only while a strain splits the lowest form's orientations by less than kT.", "notes": ["Another saddle on the path lay within 0.15 eV of this one, and could become the highest under strain.", "This charge needn't be the stable one at a given Fermi level."], "host_crystal": {"space_group": "F-43m", "a_b_c_Å": {"r²SCAN": [5.547, 5.547, 5.547], "HSE06": [5.551, 5.551, 5.551], "PBEsol": [5.54, 5.54, 5.54]}, "volume_per_atom_Å3": {"r²SCAN": 21.33, "HSE06": 21.38, "PBEsol": 21.25}, "bulk_modulus_GPa": {"r²SCAN": 84, "HSE06": 85, "PBEsol": 81}, "elastic_constants_in_r²SCAN_GPa": {"C11": 149, "C12": 52, "C44": 77}, "band_gap_eV": {"r²SCAN": 0.77, "HSE06": 1.1, "PBEsol": 0.46}, "gap_under_pressure_meV_per_GPa": {"r²SCAN": -17.6, "HSE06": -17.6, "PBEsol": -19.4}}, "lowest_form": {"charge": 1, "net_spin_μB": 2, "structure_in_r²SCAN": {"point_group_within_0.04_Å": "-43m", "in_words": "One Co lies between the sites, with 4 Si at 2.44 Å and 6 Ge at 2.80 Å. The largest moments, in μB, are 1.68 on Co.", "nearest_atoms_Å": ["Co 0.00 0.00 0.00", "Si 1.41 -1.41 -1.41", "Si -1.41 1.41 -1.41", "Si -1.41 -1.41 1.41", "Si 1.41 1.41 1.41", "Ge 0.00 -2.80 0.00", "Ge 2.80 0.00 0.00", "Ge -2.80 0.00 0.00", "Ge 0.00 2.80 0.00", "Ge 0.00 0.00 2.80", "Ge 0.00 0.00 -2.80"]}, "Bader_charges_and_volumes_in_r²SCAN": "Co +0.29 e and 13.0 Å³; the perfect host's Ge -0.35 e and 23.4 Å³; the perfect host's Si +0.35 e and 19.2 Å³", "elastic_dipole_eV": {"r²SCAN": [2.5, 2.5, 2.5, 0.0, 0.0, 0.0], "HSE06": [3.1, 3.1, 3.1, 0.0, 0.0, 0.0], "PBEsol": [1.2, 1.2, 1.2, 0.0, 0.0, 0.0]}, "relaxation_volume_Å3": {"r²SCAN": 4.7, "HSE06": 5.8, "PBEsol": 2.3}, "relaxation_volume_with_the_Fermi_level_at_the_conduction_band_Å3": {"r²SCAN": 1.9, "HSE06": 3.0, "PBEsol": -0.8}}, "saddle": {"charge": 1, "net_spin_μB": 2, "structure_in_r²SCAN": {"point_group_within_0.04_Å": "1", "in_words": "One Co lies between the sites, with 3 Ge at 2.36 to 2.43 Å, 2 Si at 2.37 to 2.44 Å and 1 Si at 2.62 Å. The largest moments, in μB, are 1.60 on Co.", "nearest_atoms_Å": ["Co 0.00 0.00 0.00", "Ge -1.00 -1.85 -1.09", "Si -2.32 -0.30 0.38", "Ge -0.92 1.17 1.91", "Ge 1.92 1.14 -0.97", "Si 0.42 -0.33 -2.38", "Si 0.45 2.55 0.44"]}, "Bader_charges_and_volumes_in_r²SCAN": "Co +0.22 e and 13.5 Å³", "elastic_dipole_eV": {"r²SCAN": [4.9, 4.0, 4.8, 0.4, 1.0, 0.3], "HSE06": [5.5, 5.2, 5.5, 1.1, 0.7, 0.7], "PBEsol": [1.3, 1.3, 1.3, -1.3, 1.3, -1.3]}, "relaxation_volume_Å3": {"r²SCAN": 8.7, "HSE06": 10.1, "PBEsol": 2.7}, "relaxation_volume_with_the_Fermi_level_at_the_conduction_band_Å3": {"r²SCAN": 5.9, "HSE06": 7.3, "PBEsol": -0.4}}, "hop": {"largest_moves_between_its_ends": "Co by (-0.7, 0.7, -0.7) Å", "barrier_eV": {"r²SCAN": 0.71, "HSE06": 0.75, "PBEsol": 0.49}, "migration_dipole_eV": {"r²SCAN": [2.5, 1.6, 2.3, 0.4, 1.0, 0.3], "HSE06": [2.4, 2.1, 2.4, 1.1, 0.7, 0.7], "PBEsol": [0.2, 0.2, 0.2, -1.3, 1.3, -1.3]}, "migration_volume_Å3": {"r²SCAN": 4.0, "HSE06": 4.3, "PBEsol": 0.4}, "slopes_of_the_barrier": {"meV_per_%_of_biaxial_strain": {"(0 0 1)": {"r²SCAN": -24, "HSE06": -28, "PBEsol": -2}, "(0 1 0)": {"r²SCAN": -37, "HSE06": -33, "PBEsol": -2}, "(1 0 0)": {"r²SCAN": -21, "HSE06": -29, "PBEsol": -2}}, "meV_per_%_of_strain_under_uniaxial_stress": {"[1 1 0], [0 1 1]": {"r²SCAN": -15, "HSE06": -23, "PBEsol": 12}, "[1 -1 0]": {"r²SCAN": -9, "HSE06": -6, "PBEsol": -15}, "[1 0 -1]": {"r²SCAN": -8, "HSE06": -9, "PBEsol": 12}, "[0 1 -1]": {"r²SCAN": -6, "HSE06": -3, "PBEsol": -15}, "[1 0 1]": {"r²SCAN": -28, "HSE06": -23, "PBEsol": -15}}}, "classical_rates_with_an_assumed_prefactor_of_1e13_per_s": {"at_400_°C": {"log10_of_hops_per_s": {"r²SCAN": 7.7, "HSE06": 7.4, "PBEsol": 9.4}, "factor_at_1_GPa_of_pressure": {"r²SCAN": 0.65, "HSE06": 0.63, "PBEsol": 0.96}, "range_of_the_methods_in_decades": 2.0}, "at_1000_°C": {"log10_of_hops_per_s": {"r²SCAN": 10.2, "HSE06": 10.0, "PBEsol": 11.1}, "factor_at_1_GPa_of_pressure": {"r²SCAN": 0.8, "HSE06": 0.78, "PBEsol": 0.98}, "range_of_the_methods_in_decades": 1.1}}}, "agreement_of_the_methods": "Each of the defect's volumes and slopes has 3 methods. Of the 13 that aren't close to zero, they differ on the sign of 4 (the volume of the lowest form at the conduction band, the volume of the saddle at the conduction band, the uniaxial slope for the barrier on [1 1 0] and the uniaxial slope for the barrier on [1 0 -1]), and their range is a median 91% of the largest size.", "series_in_r²SCAN": {"hydrostatic_pressure": {"volume_change_%": [-1.5, 0.0, 1.5], "pressure_GPa": [1.31, 0.0, -1.22], "lowest_form": {"mean_distance_from_Co_to_its_4_nearest_Si_Å": [2.436, 2.444, 2.453]}, "saddle": {"mean_distance_from_Co_to_its_3_nearest_Ge_Å": [2.396, 2.404, 2.414]}, "barrier_eV": [0.747, 0.714, 0.683]}, "biaxial_strain_on_(0 0 1)_unless_another_is_named": {"strain_%": [-2.0, -1.0, 0.0, 1.0, 2.0], "stress_GPa": [-3.53, -1.7, 0.0, 1.59, 3.06], "volume_change_per_unit_strain": 1.3, "lowest_form": {"mean_distance_from_Co_to_its_4_nearest_Si_Å": [2.429, 2.437, 2.444, 2.452, 2.46]}, "saddle": {"plane": ["(1 0 0)", "(1 0 0)", null, "(0 1 0)", "(0 1 0)"], "mean_distance_from_Co_to_its_3_nearest_Ge_Å": [2.388, 2.396, 2.404, 2.411, 2.417]}, "barrier_eV": [0.748, 0.734, 0.714, 0.678, 0.642]}, "uniaxial_stress_along_[1 1 0]_unless_another_is_named": {"strain_%": [-1.0, 0.0, 1.0], "stress_GPa": [-1.63, 0.0, 1.55], "volume_change_per_unit_strain": 0.63, "lowest_form": {"mean_distance_from_Co_to_its_4_nearest_Si_Å": [2.441, 2.444, 2.448]}, "saddle": {"direction": ["[0 1 -1]", null, "[1 0 1]"], "mean_distance_from_Co_to_its_3_nearest_Ge_Å": [2.405, 2.404, 2.405]}, "barrier_eV": [0.719, 0.714, 0.685]}}, "run_times": ["r²SCAN relaxation and search for lower states of the perfect supercell, in the DFT code (256 atoms): 176 s on 32 vCPUs (AMD EPYC).", "r²SCAN relaxation and search for lower states, in the DFT code (257 atoms): 398 s on 32 vCPUs (AMD EPYC).", "r²SCAN relaxations and searches for lower states under strain of the perfect supercell, in the DFT code, 7 runs (256 atoms): 311 to 686 s each on 32 vCPUs (AMD EPYC).", "r²SCAN relaxations and searches for lower states under strain, in the DFT code (257 atoms): 3,474 s on 32 vCPUs (AMD EPYC).", "r²SCAN saddle search and search for lower states, in the DFT code (257 atoms): 10,336 s on 32 vCPUs (AMD EPYC).", "r²SCAN saddle searches and searches for lower states under strain, in the DFT code (257 atoms): 20,477 s on 32 vCPUs (AMD EPYC).", "HSE06 relaxation and search for lower states of the perfect supercell, in the DFT code (256 atoms): 55 s on one H200.", "HSE06 relaxation and search for lower states, in the DFT code (257 atoms): 81 s on one H200.", "HSE06 saddle search and search for lower states, in the DFT code (257 atoms): 1,361 s on one H200.", "PBEsol relaxation and search for lower states of the perfect supercell, in the DFT code (256 atoms): 169 s on 16 vCPUs (AMD EPYC).", "PBEsol relaxation and search for lower states, in the DFT code (257 atoms): 466 s on 16 vCPUs (AMD EPYC).", "PBEsol saddle search and search for lower states, in the DFT code (257 atoms): 5,470 s on 16 vCPUs (Intel Xeon)."]}